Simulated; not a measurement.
{"material": "amorphous NbSmO₄ on Ge", "family": "amorphous insulators on silicon, germanium and other cubic channels", "design": {"channel": "Ge", "host": "Sm", "guest": "Nb", "share": 0.5, "nitrogen": 0}, "what": "one cell of amorphous NbSmO₄", "formula": "Nb16Sm16O64", "method": "Quenched from the melt with the learned potential PET-MAD, which also gave the vibrations, and relaxed with its cell in r²SCAN (our DFT code). The gap with vibrations is from one snapshot, so its difference from the gap at rest is noisy. A gap is at Γ. It passes over one filled level for every 20 anions, and up to as many empty ones that are spread over fewer than ten atoms. Our DFT code is version 0.2.0, and VASP is version 6.6.1, in our patched build r10. PET-MAD gives forces in two ways, as the gradient of its energy and by a quicker direct prediction, which needn't agree with it. This cell was quenched with the gradient, and the glasses in the method's own check against measurements with the direct forces. The optical permittivity is from r²SCAN in VASP.", "check_against_measurements": {"summary": "This method failed its check, against internal photoemission from one group on 12 channels and photoemission from seven groups on silicon. Between channels, a change in the insulator's conduction edge over the channel's valence edge was 0.68 eV off (root mean square), where 0.5 was allowed and predicting no change gives 0.70. A change of insulator was 0.69 eV off for electrons, against 0.64, and 0.87 for holes, against 0.92. Without silica, both were about twice as far off as predicting no change. Against internal photoemission, the conduction edges of insulators other than silica lay 0.5 eV too low on silicon, on average, and 0.5 eV too high on germanium. Barriers for holes were 0.7 eV too high on average, and Al₂O₃'s and HfO₂'s on silicon 0.9 to 2.3 eV too high. Nine of the alloy channels weren't compared, SiGe among them. The channel's gap, which the barrier for electrons subtracts, is unchecked, as are the density, the permittivity and the bonds.", "properties": {}}, "known_limit": "Where our DFT code holds a lanthanide's 4f shell in the core, it uses pslibrary's PAW files with an added f projector. That projector was set by agreement with VASP, so a repeat in VASP isn't wholly independent.", "caveats": ["The learned potential treated Sm as Y. DFT has Sm with its 4f shell in the core, so the edges leave out any 4f levels.", "By our own rule, a cell is partly crystallised if its cations' strongest Bragg peak is over half a perfect crystal's. Glassy ones have 0.15 to 0.4 of it, and some lie between.", "The hybrid's gaps of these glasses can miss those of real films by about 2 eV either way. Silica's is 9.9 eV against a measured 8.9 (Afanas'ev and Stesmans, 2000)."], "quench_ps": 13.8, "partly_crystallised": false, "density_g_cm3": 5.596, "optical_permittivity_zz": 4.106, "gap_ev": {"r2scan": 3.874, "hse06": 4.952, "dielectric_dependent_pbe0": 5.661, "dielectric_dependent_pbe0_with_vibrations": 5.259}, "cations": {"Nb": {"anions_around": 5.438, "median_bond_angstrom": 1.946}, "Sm": {"anions_around": 6.938, "median_bond_angstrom": 2.393}}, "largest_force_left_ev_angstrom": 0.03, "structure_from_learned_potential": {"lattice_angstrom": [[11.264, 0.0, 0.0], [0.0, 11.264, 0.0], [0.0, 0.0, 11.264]], "sites_fractional": [["Sm", 0.9109, 0.5043, 0.9379], ["Nb", 0.1043, 0.3189, 0.4678], ["O", 0.6252, 0.6325, 0.6689], ["Nb", 0.7599, 0.5359, 0.2331], ["O", 0.6619, 0.9343, 0.2911], ["O", 0.4225, 0.112, 0.6791], ["O", 0.7603, 0.3813, 0.2752], ["Nb", 0.2709, 0.5911, 0.612], ["O", 0.3503, 0.5563, 0.2022], ["Sm", 0.2269, 0.7456, 0.123], ["O", 0.3778, 0.0918, 0.9404], ["O", 0.4911, 0.2411, 0.4855], ["Nb", 0.9087, 0.9216, 0.1265], ["O", 0.3879, 0.517, 0.9579], ["O", 0.2246, 0.6128, 0.7772], ["O", 0.7515, 0.8675, 0.7666], ["O", 0.0328, 0.8241, 0.0904], ["O", 0.6026, 0.4301, 0.0194], ["O", 0.4047, 0.4989, 0.6866], ["O", 0.079, 0.1851, 0.3865], ["Nb", 0.1748, 0.4658, 0.2371], ["O", 0.7244, 0.1725, 0.9099], ["Sm", 0.6601, 0.3204, 0.4316], ["O", 0.2577, 0.3266, 0.8465], ["Sm", 0.5598, 0.5317, 0.8355], ["O", 0.1796, 0.9743, 0.4701], ["Sm", 0.3903, 0.2202, 0.2975], ["O", 0.6227, 0.5255, 0.4324], ["O", 0.1388, 0.6276, 0.2727], ["O", 0.7975, 0.0889, 0.1115], ["Nb", 0.6934, 0.0856, 0.2397], ["Sm", 0.5455, 0.1752, 0.9896], ["Sm", 0.012, 0.6193, 0.4335], ["Sm", 0.333, 0.857, 0.4151], ["O", 0.8702, 0.5732, 0.5767], ["O", 0.4583, 0.8571, 0.8203], ["O", 0.1458, 0.5099, 0.5471], ["Sm", 0.8087, 0.9547, 0.4683], ["O", 0.6459, 0.6956, 0.9216], ["O", 0.376, 0.5685, 0.4657], ["O", 0.7125, 0.7878, 0.514], ["Nb", 0.729, 0.2968, 0.7756], ["Nb", 0.4907, 0.064, 0.5405], ["Sm", 0.5843, 0.8016, 0.1582], ["O", 0.1428, 0.599, 0.0089], ["O", 0.2317, 0.7388, 0.5494], ["O", 0.2516, 0.1415, 0.1924], ["Nb", 0.4648, 0.4457, 0.0994], ["O", 0.4757, 0.7393, 0.3235], ["O", 0.9047, 0.6938, 0.8834], ["O", 0.2412, 0.8979, 0.9843], ["O", 0.7734, 0.8198, 0.093], ["O", 0.4473, 0.8985, 0.5646], ["Sm", 0.225, 0.2007, 0.0144], ["Sm", 0.3889, 0.3, 0.6892], ["O", 0.5543, 0.9741, 0.0431], ["O", 0.6035, 0.5991, 0.1917], ["O", 0.8258, 0.6283, 0.355], ["O", 0.0391, 0.4331, 0.3376], ["O", 0.0623, 0.4418, 0.8408], ["O", 0.5556, 0.3103, 0.812], ["Nb", 0.7264, 0.6257, 0.5341], ["Sm", 0.1212, 0.032, 0.2763], ["Sm", 0.5889, 0.8343, 0.6757], ["Sm", 0.0742, 0.9285, 0.9034], ["O", 0.4131, 0.0439, 0.3868], ["O", 0.648, 0.019, 0.5739], ["O", 0.8904, 0.2364, 0.7971], ["O", 0.5645, 0.1773, 0.1981], ["O", 0.2577, 0.3689, 0.3441], ["O", 0.9844, 0.3218, 0.5736], ["O", 0.8816, 0.9527, 0.9425], ["O", 0.1759, 0.3882, 0.0894], ["O", 0.4039, 0.2953, 0.078], ["O", 0.0696, 0.1327, 0.8856], ["Nb", 0.8996, 0.1585, 0.9643], ["Nb", 0.0699, 0.9109, 0.5747], ["Nb", 0.2132, 0.5013, 0.9004], ["O", 0.9518, 0.0224, 0.5809], ["O", 0.417, 0.7836, 0.0687], ["O", 0.7499, 0.1452, 0.381], ["O", 0.2299, 0.8745, 0.2572], ["O", 0.7541, 0.4527, 0.8251], ["O", 0.8649, 0.5544, 0.1144], ["O", 0.974, 0.8012, 0.4931], ["Nb", 0.4724, 0.5731, 0.3383], ["Nb", 0.41, 0.9192, 0.9597], ["O", 0.0176, 0.063, 0.0894], ["Nb", 0.7806, 0.7939, 0.9076], ["O", 0.2159, 0.277, 0.5934], ["Sm", 0.0772, 0.2742, 0.7416], ["O", 0.9184, 0.9532, 0.2905], ["O", 0.1156, 0.8819, 0.7286], ["O", 0.713, 0.3037, 0.6149], ["O", 0.4991, 0.404, 0.2737], ["O", 0.9193, 0.3027, 0.0227]]}, "structure_after_r2scan": {"lattice_angstrom": [[11.383, -0.066, -0.148], [-0.066, 11.331, 0.407], [-0.148, 0.407, 11.328]], "sites_fractional": [["Sm", 0.909, 0.5223, 0.9398], ["Nb", 0.1068, 0.3012, 0.4603], ["O", 0.6189, 0.6128, 0.6556], ["Nb", 0.7585, 0.5418, 0.2383], ["O", 0.6506, 0.9263, 0.281], ["O", 0.3812, 0.0793, 0.6661], ["O", 0.7687, 0.3862, 0.2751], ["Nb", 0.2777, 0.5713, 0.6195], ["O", 0.3559, 0.5463, 0.2075], ["Sm", 0.2126, 0.767, 0.1057], ["O", 0.3979, 0.1344, 0.9141], ["O", 0.4897, 0.2097, 0.4866], ["Nb", 0.8999, 0.9364, 0.1064], ["O", 0.3922, 0.5155, 0.9713], ["O", 0.2589, 0.6052, 0.7803], ["O", 0.768, 0.8843, 0.7378], ["O", 0.0266, 0.8473, 0.073], ["O", 0.6058, 0.4174, 0.0278], ["O", 0.4024, 0.4706, 0.677], ["O", 0.0637, 0.167, 0.397], ["Nb", 0.1842, 0.4702, 0.2366], ["O", 0.7296, 0.1801, 0.8946], ["Sm", 0.6587, 0.2956, 0.4207], ["O", 0.249, 0.3389, 0.8555], ["Sm", 0.5506, 0.5201, 0.8311], ["O", 0.1869, 0.9563, 0.4777], ["Sm", 0.3919, 0.2069, 0.2992], ["O", 0.625, 0.5264, 0.4241], ["O", 0.152, 0.6277, 0.2682], ["O", 0.7809, 0.0958, 0.1013], ["Nb", 0.7225, 0.0676, 0.2608], ["Sm", 0.574, 0.1905, 0.0128], ["Sm", 0.0204, 0.6145, 0.4498], ["Sm", 0.3301, 0.8207, 0.4108], ["O", 0.8718, 0.5736, 0.5906], ["O", 0.4668, 0.893, 0.8179], ["O", 0.1499, 0.4851, 0.5787], ["Sm", 0.824, 0.9541, 0.5453], ["O", 0.6486, 0.7173, 0.882], ["O", 0.3731, 0.5894, 0.4651], ["O", 0.7192, 0.7822, 0.5193], ["Nb", 0.7285, 0.3141, 0.7679], ["Nb", 0.4674, 0.0383, 0.542], ["Sm", 0.5755, 0.8073, 0.1415], ["O", 0.139, 0.6093, 0.0051], ["O", 0.1963, 0.7145, 0.5408], ["O", 0.2378, 0.1393, 0.1993], ["Nb", 0.4737, 0.4417, 0.1105], ["O", 0.4814, 0.7314, 0.3089], ["O", 0.9106, 0.7223, 0.879], ["O", 0.2342, 0.966, 0.9694], ["O", 0.7662, 0.8318, 0.0694], ["O", 0.4332, 0.8648, 0.5707], ["Sm", 0.2229, 0.1861, 0.01], ["Sm", 0.3812, 0.2613, 0.7221], ["O", 0.5393, 0.9913, 0.0417], ["O", 0.5982, 0.5907, 0.1836], ["O", 0.8283, 0.625, 0.362], ["O", 0.0515, 0.4356, 0.3375], ["O", 0.0636, 0.4707, 0.8412], ["O", 0.5602, 0.3163, 0.8134], ["Nb", 0.7299, 0.6206, 0.5319], ["Sm", 0.1064, 0.0224, 0.2842], ["Sm", 0.5852, 0.8135, 0.6838], ["Sm", 0.0634, 0.9477, 0.8597], ["O", 0.4046, 0.0188, 0.3851], ["O", 0.6251, 0.0034, 0.5851], ["O", 0.8879, 0.2619, 0.7861], ["O", 0.5968, 0.1751, 0.2357], ["O", 0.2572, 0.3582, 0.3479], ["O", 0.9803, 0.3254, 0.5494], ["O", 0.8722, 0.9755, 0.9245], ["O", 0.1845, 0.399, 0.0872], ["O", 0.4134, 0.2897, 0.0989], ["O", 0.0604, 0.1532, 0.8759], ["Nb", 0.8992, 0.175, 0.9563], ["Nb", 0.1026, 0.8725, 0.5923], ["Nb", 0.2121, 0.5028, 0.9165], ["O", 0.9966, 0.9837, 0.653], ["O", 0.3989, 0.8085, 0.0473], ["O", 0.7719, 0.1187, 0.4085], ["O", 0.2183, 0.8708, 0.2555], ["O", 0.7503, 0.464, 0.8256], ["O", 0.8545, 0.5735, 0.1155], ["O", 0.9737, 0.8043, 0.5084], ["Nb", 0.4738, 0.568, 0.3417], ["Nb", 0.405, 0.955, 0.9421], ["O", 0.0037, 0.0814, 0.0818], ["Nb", 0.7845, 0.8147, 0.891], ["O", 0.2083, 0.2601, 0.5958], ["Sm", 0.0711, 0.3128, 0.7306], ["O", 0.8944, 0.9588, 0.2689], ["O", 0.1624, 0.8379, 0.7441], ["O", 0.7063, 0.3239, 0.6088], ["O", 0.5022, 0.398, 0.2881], ["O", 0.9146, 0.3161, 0.0143]]}, "run_times": ["r²SCAN and HSE06 on the channel's crystal in our DFT code (8 atoms): 44 s on 16 vCPUs (Intel Xeon).", "melt and quench of the insulator on the channel with PET-MAD, 10 runs (224 atoms): 546 to 1,576 s each on 16 vCPUs (AMD EPYC, Intel Xeon).", "r²SCAN relaxation of the stack in our DFT code, 10 runs (224 atoms): 318 to 678 s each on 16 vCPUs (AMD EPYC, Intel Xeon).", "melt, quench and vibrations of the glass with PET-MAD, on its energy's gradient, 6 runs (96 atoms): 2,346 to 3,596 s each on 4 vCPUs (AMD EPYC).", "r²SCAN relaxation of the glass in our DFT code, 6 runs (96 atoms): 144 to 917 s each on 16 vCPUs (AMD EPYC, Intel Xeon).", "levels of the glass in our DFT code, once with HSE06 and twice with dielectric-dependent PBE0, 6 runs (96 atoms): 215 to 375 s each on 16 vCPUs (AMD EPYC)."]}